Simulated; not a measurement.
{"formula": "GeO2", "space_group": "P3_121", "property": "a dopant's or impurity's charge states, levels and formation energy", "of": {"defect": "interstitial Cl"}, "series": ["Guests between the atoms in GeO2 (P3_121)", "Cl between the atoms in different crystals"], "results": {"r²SCAN": {"method": {"name": "r²SCAN supercell at one k-point, searched from several starting structures in PBEsol, corrected for its size, and set against HSE06's band edges", "program": "VASP 6.6.1 for the supercells and the alignment of the band edges, and our DFT code for the host's permittivities, gap in HSE06 and competing phases, with our own scripts for the search, the relaxations and the size correction", "known_error": "As it's run here, against 10 measured levels of interstitials (all in Si or Ge), this method was 0.08 eV off on average, or 7% of the gap (18% at worst), where guessing mid-gap is 27% off. Any that it didn't find in the gap (2) count as at its edge. That passed our mark. The tests of the method as it's run here weren't blind: the calculation, and our rules for which values count, were refined after results on those cases had been seen, though nothing was fitted to them. Formation energies were checked only for 8 interstitial 3d metals in Si, and were 0.43 eV (16%) from measured ones on average, and mostly too low.", "formation_energies": "They are VASP's, and aren't shifted to our DFT code's, since no repeat in that code gave one. Only one of the host's elements is set by our DFT code's formation energy of the host. VASP's PAW files here are lighter, and on 247 binary compounds such files' formation energies differed from our DFT code's by 2% on average, but by up to 0.6 eV an ion in oxides."}, "values": {"stable_charges": null, "transition_levels": null, "formation_energy_with_fermi_level_at_valence_band_top_eV": null, "formation_energy_with_fermi_level_in_mid_gap_eV": null}}, "HSE06": {"method": {"name": "HSE06 supercell at one k-point, with the atoms relaxed from where r²SCAN left them after a search in PBEsol, and corrected for its size", "program": "Our DFT code, after the semilocal runs in VASP 6.6.1, with our own scripts for the search, the relaxations and the size correction", "known_error": "As it's run here, against 9 measured levels of interstitials (all in Si or Ge), this method was 0.13 eV off on average, or 12% of the gap (28% at worst), where guessing mid-gap is 26% off. Any that it didn't find in the gap (2) count as at its edge. That missed our pass mark, since it lacked over a fifth of the levels. It gave no value for 1 more. The tests of the method as it's run here weren't blind: the calculation, and our rules for which values count, were refined after results on those cases had been seen, though nothing was fitted to them."}, "values": {"stable_charges": null, "transition_levels": null}}, "DD-RSH-CAM": {"method": {"name": "DD-RSH-CAM supercell at one k-point, with the atoms relaxed from where r²SCAN left them after a search in PBEsol, and corrected for its size", "program": "Our DFT code, after the semilocal runs in VASP 6.6.1, with our own scripts for the search, the relaxations and the size correction", "known_error": "As it's run here, against 9 measured levels of interstitials (all in Si or Ge), this method was 0.23 eV off on average, or 20% of the gap (54% at worst), and mostly too high, where guessing mid-gap is 26% off. Any that it didn't find in the gap (2) count as at its edge. That missed our pass mark, since it lacked over a fifth of the levels. It gave no value for 1 more. The tests of the method as it's run here weren't blind: the calculation, and our rules for which values count, were refined after results on those cases had been seen, though nothing was fitted to them."}, "values": {"stable_charges": null, "transition_levels": null}}}, "explaining_quantities": {"about": "These are for the first supercell, and the charges that came out stable, except those whose energy is only an estimate. Each functional relaxes from the last one's structure, and stops once it's predicted to gain under 8 meV more (16 in r²SCAN, after its first step), so distances may be a few hundredths of an Å off its own minimum, or still the last one's. One k-point can split bonds that should be equal, by as much as 6% for a soft centre in a narrow gap, and so a splitting of that size doesn't show a real distortion. A guest's move off its site may be false too. Orbitals are Kohn–Sham ones at the supercell's one k-point, which misses the band edges, and count from that functional's own valence-band top with no correction for the cell's charge, so they aren't transition levels. The nearest atoms needn't all be bonded.", "host_band_edges_on_r²SCAN's_structure_with_the_mean_potentials_aligned": {"r²SCAN": {"valence_band_top_eV": 0.0, "conduction_band_bottom_eV": 4.24}, "HSE06": {"valence_band_top_eV": -0.88, "conduction_band_bottom_eV": 4.61}}, "r²SCAN": {"moments_and_shares": "within VASP's atomic spheres", "by_charge": {"+5": {"is_settled": false, "nearest_atoms_Å": {"O": [1.42, 1.42, 2.47, 2.63]}, "largest_move_of_a_host_atom_Å": 1.39, "the_cell's_moment_μB": 0, "highest_filled_orbital": {"eV": 0.22, "percent_on_the_guest": 0}, "lowest_empty_orbital": {"eV": 1.47, "percent_on_the_guest": 37}}, "+3": {"is_settled": false, "nearest_atoms_Å": {"O": [1.59, 1.59, 2.6, 2.6]}, "largest_move_of_a_host_atom_Å": 1.24, "the_cell's_moment_μB": 0, "highest_filled_orbital": {"eV": 0.45, "percent_on_the_guest": 26}, "lowest_empty_orbital": {"eV": 4.31, "percent_on_the_guest": 2}}, "+1": {"is_settled": false, "no_atom_moved_in_this_functional": true, "nearest_atoms_Å": {"O": [1.93, 1.96, 2.84, 2.85]}, "largest_move_of_a_host_atom_Å": 0.24, "the_cell's_moment_μB": 0, "highest_filled_orbital": {"eV": 0.22}, "lowest_empty_orbital": {"eV": 4.0, "percent_on_the_guest": 45}}, "0": {"is_settled": false, "nearest_atoms_Å": {"O": [2.37, 2.37, 2.91, 2.91, 2.92, 2.94], "Ge": [2.79, 2.8]}, "largest_move_of_a_host_atom_Å": 0.63, "the_cell's_moment_μB": 1, "moment_on_the_guest_μB": 0.47, "highest_filled_orbital": {"eV": 1.24, "percent_on_the_guest": 44}, "lowest_empty_orbital": {"eV": 2.82, "percent_on_the_guest": 51}}, "-1": {"is_settled": false, "nearest_atoms_Å": {"Ge": [2.33, 2.6], "O": [2.6, 2.66, 2.7]}, "largest_move_of_a_host_atom_Å": 0.78, "the_cell's_moment_μB": 0, "highest_filled_orbital": {"eV": 1.33, "percent_on_the_guest": 31}, "lowest_empty_orbital": {"eV": 4.64, "percent_on_the_guest": 1}}}}, "HSE06": {"moments_and_shares": "Hirshfeld's and Voronoi's, in our DFT code", "by_charge": {"+3": {"is_settled": false, "nearest_atoms_Å": {"O": [1.56, 1.56, 2.63, 2.63]}, "largest_move_of_a_host_atom_Å": 1.29, "the_cell's_moment_μB": 0, "highest_filled_orbital": {"eV": 0.55, "percent_on_the_guest": 32}, "lowest_empty_orbital": {"eV": 5.87, "percent_on_the_guest": 2}}, "+1": {"is_settled": false, "nearest_atoms_Å": {"O": [1.89, 1.91, 2.83, 2.83]}, "largest_move_of_a_host_atom_Å": 0.22, "the_cell's_moment_μB": 0, "highest_filled_orbital": {"eV": 0.33, "percent_on_the_guest": 45}, "lowest_empty_orbital": {"eV": 5.86, "percent_on_the_guest": 35}}, "-1": {"is_settled": false, "nearest_atoms_Å": {"Ge": [2.32, 2.65], "O": [2.6, 2.66, 2.69, 2.88]}, "largest_move_of_a_host_atom_Å": 0.76, "the_cell's_moment_μB": 0, "highest_filled_orbital": {"eV": 1.51}, "lowest_empty_orbital": {"eV": 6.21, "percent_on_the_guest": 1}}}}, "DD-RSH-CAM": {"moments_and_shares": "Hirshfeld's and Voronoi's, in our DFT code", "by_charge": {"+5": {"is_settled": false, "nearest_atoms_Å": {"O": [1.37, 1.37, 2.6, 2.66]}, "largest_move_of_a_host_atom_Å": 1.47, "the_cell's_moment_μB": 0, "highest_filled_orbital": {"eV": 0.29, "percent_on_the_guest": 0}, "lowest_empty_orbital": {"eV": 5.01, "percent_on_the_guest": 44}}, "+3": {"is_settled": false, "nearest_atoms_Å": {"O": [1.54, 1.54, 2.66, 2.66]}, "largest_move_of_a_host_atom_Å": 1.35, "the_cell's_moment_μB": 0, "highest_filled_orbital": {"eV": 0.76}, "lowest_empty_orbital": {"eV": 8.7, "percent_on_the_guest": 2}}, "+1": {"is_settled": false, "nearest_atoms_Å": {"O": [1.87, 1.91, 2.81, 2.82]}, "largest_move_of_a_host_atom_Å": 0.21, "the_cell's_moment_μB": 0, "highest_filled_orbital": {"eV": 0.45, "percent_on_the_guest": 51}, "lowest_empty_orbital": {"eV": 8.56}}, "-1": {"is_settled": false, "nearest_atoms_Å": {"Ge": [2.31, 2.69], "O": [2.62, 2.65, 2.66, 2.87]}, "largest_move_of_a_host_atom_Å": 0.75, "the_cell's_moment_μB": 0, "highest_filled_orbital": {"eV": 1.85, "percent_on_the_guest": 51}, "lowest_empty_orbital": {"eV": 9.04, "percent_on_the_guest": 1}}}}}, "structure": {"host": {"relaxed_in": "r²SCAN", "relaxed_by": "our DFT code", "cell": {"a": 4.988, "c": 5.674}, "sites": [["Ge", "3a", 0.4511, 0, "1/3"], ["O", "6c", 0.093, 0.6968, 0.4232]], "starting_structure": "a measured one from the Crystallography Open Database"}, "defect_in_r²SCAN": {"supercell_vectors_Å": [[-4.988, -8.639, 0.0], [-9.975, 0.0, 0.0], [0.0, 0.0, -11.349]], "the_16_nearest_atoms_from_the_guest_by_charge_Å": {"+5, not settled": [["O", -1.39, 0.29, 0.02], ["O", 0.42, -1.14, -0.74], ["O", 1.0, 1.55, -1.64], ["O", 0.12, 2.21, 1.41], ["O", -0.25, -1.61, 2.09], ["O", 2.84, 0.54, 0.21], ["O", -2.09, -0.53, -2.52], ["Ge", 2.76, 1.26, -1.46], ["Ge", 0.69, -3.06, 1.76], ["Ge", -1.17, 3.34, 1.02], ["O", -1.79, 3.15, -0.64], ["O", 2.31, -2.48, 1.5], ["Ge", -1.92, -1.73, 2.69], ["O", 0.34, -1.64, -3.44], ["O", -1.62, -3.1, -1.65], ["Ge", -1.32, -2.04, -3.04]], "+3, not settled": [["O", -0.01, 1.05, 1.19], ["O", -0.9, 0.54, -1.19], ["O", -0.75, -2.44, -0.49], ["O", 2.49, -0.57, 0.49], ["Ge", 1.1, 2.52, 0.84], ["Ge", -2.73, 0.32, -0.84], ["Ge", -1.78, -2.18, 0.91], ["Ge", 2.78, 0.46, -0.92], ["O", -0.66, -1.81, 2.25], ["O", 1.9, -0.34, -2.25], ["O", 2.11, 2.04, -0.52], ["O", -2.82, -0.8, 0.52], ["O", -0.09, 3.69, 0.34], ["O", -3.16, 1.93, -0.34], ["Ge", -0.25, -0.89, 3.65], ["Ge", 0.9, -0.23, -3.65]], "+1, not settled": [["O", -1.59, -1.03, -0.38], ["O", 1.7, 0.89, 0.4], ["O", 0.82, -2.31, -1.43], ["O", 1.62, -1.85, 1.45], ["Ge", -2.63, -0.52, 1.08], ["Ge", 1.8, 2.04, -1.05], ["Ge", -0.84, -2.63, -0.97], ["O", 0.95, 1.33, -2.42], ["O", -1.59, -0.14, 2.45], ["Ge", 2.7, -0.55, 0.99], ["O", -1.61, 2.14, -1.44], ["O", -1.0, 2.48, 1.46], ["Ge", -0.77, 1.46, -2.85], ["Ge", -0.84, 1.41, 2.87], ["O", -1.38, -0.14, -3.27], ["O", 0.85, 1.14, 3.3]], "0, not settled": [["O", -0.2, -2.29, 0.56], ["O", -0.16, 2.29, -0.6], ["Ge", 0.69, 2.52, 0.97], ["Ge", 0.67, -2.53, -1.0], ["O", 0.53, 1.51, 2.43], ["O", -2.46, 0.47, -1.49], ["O", 0.52, -1.51, -2.44], ["O", -2.5, -0.52, 1.46], ["Ge", -1.89, 2.06, -1.0], ["O", 2.56, -0.34, 1.51], ["O", 2.56, 0.33, -1.51], ["Ge", -1.94, -2.12, 0.97], ["Ge", 1.47, 0.06, 2.84], ["Ge", 1.47, -0.07, -2.84], ["O", 0.39, -1.27, 3.26], ["O", 2.34, -2.61, -0.46]], "-1, not settled": [["Ge", 0.42, 2.26, 0.37], ["Ge", 1.2, 0.03, 2.3], ["O", -0.54, -2.54, 0.0], ["O", -0.35, 2.3, -1.28], ["O", 0.47, 1.64, 2.09], ["O", 2.55, -0.42, 1.23], ["O", -2.76, -0.71, 0.91], ["Ge", 0.42, -2.57, -1.47], ["O", 0.13, -1.33, 2.73], ["O", 2.33, 0.29, -2.01], ["O", 0.18, -1.41, -2.8], ["Ge", -2.22, -2.32, 0.42], ["Ge", -2.04, 1.97, -1.57], ["O", -2.56, 0.34, -2.02], ["O", 2.13, 2.52, -0.07], ["O", 2.09, -2.56, -0.93]]}}}, "notes": {"on all the methods": ["Charges from +5 to −1 were calculated, in a supercell of 72 atoms whose images lie 10.0 Å apart. There, at one mean-value k-point, away from Γ, VASP relaxed 42 defect structures with PBEsol, and then, with r²SCAN, the best at each charge that the defect held. A relaxation stops, often at its first step in the second functional, once it is predicted to gain under 4 meV more in the first or 8 meV in the second (16 after its first step), and that gain is counted. One that runs out of steps may have up to 50 meV left. The size correction (after Kumagai and Oba) uses a static permittivity of 5.9 to 6.0 by axis.", "Only its likeliest places were calculated, so a lower one may have been missed.", "A guest that takes a host atom's site, and leaves that atom between the others, can count as this defect too, but the search often misses such forms. The values aren't compared with those of the two as separate defects, which may cost less.", "Only the nearest neighbours are listed, so longer bonds may be left out.", "Every value leaves out spin–orbit coupling, which in r²SCAN hardly changes the host's gap.", "The host was relaxed with its symmetry kept. On a coarser k-mesh that both codes took, VASP's gap with the supercell's PAW files differs from our DFT code's in HSE06 by −0.032 eV (−0.6%), and in DD-RSH-CAM by −0.039 eV (−0.5%).", "DD-RSH-CAM's share of exact exchange comes from the electronic permittivity in r²SCAN, and wasn't made self-consistent. Fitted to the screening in the random-phase approximation on r²SCAN's bands, its inverse range is 1.37 Å⁻¹.", "The search can miss a lower structure. In the quickest 59 settled defects of a random sample, twelve further random starting structures at each charge that they held lowered the least energy at some Fermi level by over 0.1 eV in 8, in r²SCAN's first supercell, and by up to 1.3 eV (26% of that gap). This record's search had no such random structures.", "To scale any error here, 0.1 eV is 1.8% of this crystal's gap in HSE06. The tests and other runs of ours that the methods' notes cite mostly used earlier builds of the programs."], "on r²SCAN": ["The band edges are HSE06's, by our DFT code, 5.5 eV apart, with the top placed by VASP. Aligned by the mean electrostatic potential, HSE06's valence-band top lies 0.88 eV below r²SCAN's, and its conduction-band bottom 0.37 eV above r²SCAN's, whose gap is 4.24 eV with the supercell's settings. Unless it is said below, a deep level stays put while those edges move, so its depth changes by that edge's shift.", "The defect's levels aren't settled, since at a charge of +5 a rearrangement reached the far half of the cell. Started from the same rearrangement, the perfect supercell gains nothing that matters in PBEsol, so the rearrangement is the defect's own, and reaches too far for this cell.", "The study goes on without counting those runs of the defect, so none of the numbers below is settled. As the Fermi level rises through the gap, the defect's charge goes from +5 to +3, then +1, then 0, then −1. (+5/+3) lies 0.13 eV above the valence-band top and 5.36 eV below the conduction-band bottom. A missing state could only deepen the acceptor level.", "At a charge of −1, it has 2 Ge at 2.33 to 2.60 Å and 3 O at 2.60 to 2.70 Å, and 2 O atoms have moved 0.8 Å away from it. At a charge of 0, with one unpaired electron and 93% of the atoms' spin on one Cl and two O, it has 2 O at 2.37 Å and 2 Ge at 2.79 Å. At a charge of +1, it has 2 O at 1.93 to 1.96 Å. At a charge of +3, it has 2 O at 1.59 Å, and 2 Ge atoms have moved 1.2 Å away from it. At a charge of +5, it has 2 O at 1.42 Å, and 4 Ge atoms have moved 1.2 to 1.4 Å away from it.", "Where the energy is below zero, the defect would form until it had moved the Fermi level.", "At a charge of −1 the defect can capture a hole from the valence-band top, which frees 3.10 eV. Its luminescence isn't settled, since its levels aren't, so these numbers are only for information. The atoms then move, by 6.0 amu^½ Å in mass-weighted distance, and give 1.38 eV to phonons, so the emission peaks at 1.71 eV. Of that relaxation, 0.29 eV is the correction for the cell's size, mostly for the ions' polarisation beyond it. The motion and its forces are only those within the cell. By the forces that set off that motion, the phonons' mean energy is 36 meV, and so the Huang–Rhys factor is 38. That makes the band 0.53 eV wide at half its height in the cold, and 0.68 eV at 300 K. The two states' parabolas cross 0.53 eV up, which is the classical barrier to capture without light. Any error in HSE06's gap passes into these energies.", "At a charge of +5 at least one starting structure didn't settle, or moved atoms too far out for this cell, and is left out. That near the valence-band top, and at so high a charge, (+5/+3) may not lie in the gap at all, given the error of the correction for the cell's size. At a charge of +5 the correction for the cell's size is 6.2 eV. It takes the charge as a point, and hasn't been tested here at so high a charge, so what rests on that state is less sure than usual. The search stops at a charge of +5, though the defect may have more electrons to lose. So a level may be missing, and the formation energy too high where the Fermi level is low.", "These further numbers aren't settled. Another state at a charge of +5 isn't counted, since a rearrangement reached the far half of the cell. If it is counted, then by r²SCAN's own states, at +5, +4, +3, +2, +1, 0 and −1, (+5/+3) lies 0.48 eV above the valence-band top.", "The chemical potentials rest on energies at 0 K in r²SCAN, by our DFT code, of the elements, the host and any competing phases, each relaxed within its symmetry and searched for lower magnetic states in small cells. Those phases were picked from lists of known and predicted crystals by earlier calculations and learned potentials' estimates, so one may have been missed. Unmeasured cells that seem to be only the host with a little of the guest weren't counted."], "on HSE06": ["The defect's levels aren't settled, since at a charge of +5 a rearrangement reached the far half of the cell. Started from the same rearrangement, the perfect supercell gains nothing that matters in PBEsol, so the rearrangement is the defect's own, and reaches too far for this cell. The study goes on without counting those runs of the defect, so none of the numbers below is settled.", "Our DFT code then relaxed the perfect cell and eight of the defect's structures in HSE06, on the same lattice. The perfect cell's atoms moved by up to 0.06 Å, which gained 0.86 eV, and the defect's structures were given the same moves beforehand. The valence-band top and the gap of 5.58 eV are HSE06's by our DFT code for the crystal's own cell, whose atoms were relaxed likewise, but on a k-mesh and with its symmetry kept. That widened the gap by 0.10 eV.", "At each structure's end our DFT code searched for a lower electronic state, with the net spin free. The atoms were held in that search, so it can miss a state that is lower only once they have moved. For the states that count it found none more than 0.03 eV lower.", "As the Fermi level rises through the gap, the defect's charge goes from +3 to +1, then −1. (+3/+1) lies 1.20 eV above the valence-band top and 4.39 eV below the conduction-band bottom. It takes more than one electron at once, but there the charge 0 lies 0.06 eV higher, so near that a negative U isn't shown.", "At a charge of −1, it has 2 Ge at 2.32 to 2.65 Å and 3 O at 2.60 to 2.69 Å, and 3 O atoms have moved 0.6 to 0.8 Å away from it. At a charge of +1, it has 2 O at 1.89 to 1.91 Å. At a charge of +3, it has 2 O at 1.56 Å, and 2 Ge atoms have moved 1.3 Å away from it.", "The defect's own relaxation in HSE06 gained 0.31 eV at +5, 0.32 eV at +4, 0.26 eV at +3, 0.43 eV at +2, 0.08 eV at +1, 0.05 eV at 0 and 0.05 eV at −1.", "At a charge of −1 the defect can capture a hole from the valence-band top, which frees 2.99 eV. Its luminescence isn't settled, since its levels aren't, so these numbers are only for information. The atoms then move, by 5.9 amu^½ Å in mass-weighted distance, and give 1.66 eV to phonons, so the emission peaks at 1.33 eV. Of that relaxation, 0.31 eV is the correction for the cell's size, mostly for the ions' polarisation beyond it. The motion and its forces are only those within the cell. By the forces that set off that motion, the phonons' mean energy is 42 meV, and so the Huang–Rhys factor is 39. That makes the band 0.62 eV wide at half its height in the cold, and 0.76 eV at 300 K. The two states' parabolas cross 0.27 eV up, which is the classical barrier to capture without light. Any error in HSE06's gap passes into these energies. This capture is at the level (0/−1), 2.99 eV above the valence-band top and 2.59 eV below the conduction-band bottom. That isn't among the levels above, since the state at a charge of 0 misses being stable by 0.06 eV where it comes nearest. In that state, with one unpaired electron and 54% of the atoms' spin on one Cl, it has 2 O at 2.34 Å and 2 Ge at 2.78 Å.", "At a charge of +5 at least one starting structure didn't settle, or moved atoms too far out for this cell, and is left out.", "These further numbers aren't settled. Another state at a charge of +5 isn't counted, since a rearrangement reached the far half of the cell before the hybrid's own relaxation. If it is counted, then by HSE06's own states, at +5, +4, +3, +2, +1, 0 and −1, (+5/+3) lies 0.26 eV above the valence-band top."], "on DD-RSH-CAM": ["The defect's levels aren't settled, since at a charge of +5 a rearrangement reached the far half of the cell. Started from the same rearrangement, the perfect supercell gains nothing that matters in PBEsol, so the rearrangement is the defect's own, and reaches too far for this cell. The study goes on without counting those runs of the defect, so none of the numbers below is settled.", "Our DFT code then relaxed the perfect cell and eight of the defect's structures in DD-RSH-CAM, on the same lattice. The perfect cell's atoms moved by up to 0.12 Å, which gained 3.44 eV, and the defect's structures were given the same moves beforehand. The valence-band top and the gap of 8.38 eV are DD-RSH-CAM's by our DFT code for the crystal's own cell, whose atoms were relaxed likewise, but on a k-mesh and with its symmetry kept. That widened the gap by 0.43 eV. DD-RSH-CAM's share of exact exchange falls from 100% at short range to 34% at long range, which is the inverse of the crystal's electronic permittivity, and is half way between at 0.3 Å.", "At each structure's end our DFT code searched for a lower electronic state, with the net spin free. The atoms were held in that search, so it can miss a state that is lower only once they have moved. For the states that count it found none more than 0.03 eV lower.", "It takes more than one electron at once (negative U), and there the charge +2 lies 1.36 eV higher. (+1/−1) lies 4.58 eV above the valence-band top and 3.80 eV below the conduction-band bottom. It takes more than one electron at once, but there the charge 0 lies 0.02 eV higher, so near that a negative U isn't shown.", "That puts (+5/+3) 5.36 eV, (+3/+1) 4.37 eV, (+1/0) 2.47 eV and (0/−1) 2.39 eV below HSE06's conduction-band bottom.", "At a charge of −1, it has 2 Ge at 2.31 to 2.69 Å and 3 O at 2.62 to 2.66 Å, and 3 O atoms have moved 0.6 to 0.7 Å away from it. At a charge of +1, it has 2 O at 1.87 to 1.91 Å. At a charge of +3, it has 2 O at 1.54 Å, and 2 Ge atoms have moved 1.3 to 1.4 Å away from it. At a charge of +5, it has 2 O at 1.37 Å, and 4 Ge atoms have moved 1.2 to 1.5 Å away from it.", "The defect's own relaxation in DD-RSH-CAM gained 1.40 eV at +5, 1.14 eV at +4, 1.18 eV at +3, 1.02 eV at +2, 0.26 eV at +1, 0.15 eV at 0 and 0.15 eV at −1.", "At a charge of −1 the defect can capture a hole from the valence-band top, which frees 4.55 eV. Its luminescence isn't settled, since its levels aren't, so these numbers are only for information. The atoms then move, by 6.0 amu^½ Å in mass-weighted distance, and give 1.91 eV to phonons, so the emission peaks at 2.65 eV. Of that relaxation, 0.33 eV is the correction for the cell's size, mostly for the ions' polarisation beyond it. The motion and its forces are only those within the cell. By the forces that set off that motion, the phonons' mean energy is 48 meV, and so the Huang–Rhys factor is 40. That makes the band 0.71 eV wide at half its height in the cold, and 0.83 eV at 300 K. The two states' parabolas cross 0.92 eV up, which is the classical barrier to capture without light. Any error in DD-RSH-CAM's gap passes into these energies. This capture is at the level (0/−1), 4.55 eV above the valence-band top and 3.82 eV below the conduction-band bottom. That isn't among the levels above, since the state at a charge of 0 misses being stable by 0.02 eV where it comes nearest. In that state, with one unpaired electron and 60% of the atoms' spin on one Cl, it has 2 O at 2.32 Å and 2 Ge at 2.79 Å.", "At a charge of +5 at least one starting structure didn't settle, or moved atoms too far out for this cell, and is left out. At a charge of +5 the correction for the cell's size is 5.5 eV. It takes the charge as a point, and hasn't been tested here at so high a charge, so what rests on that state is less sure than usual. The search stops at a charge of +5, though the defect may have more electrons to lose. So a level may be missing where the Fermi level is low.", "These further numbers aren't settled. Another state at a charge of +5 isn't counted, since a rearrangement reached the far half of the cell before the hybrid's own relaxation. If it is counted, then by DD-RSH-CAM's own states, at +5, +4, +3, +2, +1, 0 and −1, (+5/+3) lies 1.54 eV above the valence-band top."]}, "run_times": ["HSE06 single point, with a search for lower states, in our DFT code, 2 runs (72 to 73 atoms): 205 to 509 s each on 8 vCPUs (AMD EPYC).", "HSE06 relaxation, with a search for lower states, in our DFT code, 10 runs (72 to 73 atoms): 194 to 2,846 s each on 8 vCPUs (AMD EPYC, Intel Xeon).", "HSE06 band edges of the host in our DFT code (9 atoms): 13 s on 16 vCPUs (AMD EPYC).", "HSE06 relaxation of the host's own cell in our DFT code (9 atoms): 27 s on 8 vCPUs (AMD EPYC).", "HSE06 band edges of the host in our DFT code (9 atoms): 71 s on 8 vCPUs (Intel Xeon).", "DD-RSH-CAM single point, with a search for lower states, in our DFT code, 2 runs (72 to 73 atoms): 363 to 793 s each on 8 vCPUs (AMD EPYC).", "DD-RSH-CAM relaxation, with a search for lower states, in our DFT code, 10 runs (72 to 73 atoms): 320 to 4,386 s each on 8 vCPUs (AMD EPYC, Intel Xeon).", "DD-RSH-CAM band edges of the host in our DFT code (9 atoms): 24 s on 16 vCPUs (AMD EPYC).", "DD-RSH-CAM relaxation of the host's own cell in our DFT code (9 atoms): 123 s on 8 vCPUs (Intel Xeon).", "DD-RSH-CAM band edges of the host in our DFT code (9 atoms): 52 s on 8 vCPUs (Intel Xeon)."]}